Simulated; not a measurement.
{"formula": "AuCr3O8", "space_group": "C2/m", "property": "effective masses", "method": {"name": "r²SCAN+U without spin–orbit coupling or phonons, as the bare bands' conductivity masses, averaged over each edge's carriers at 300 K", "program": "The DFT code and BoltzTraP2 26.3.1"}, "notes": ["A carrier's mass is the harmonic mean over directions.", "The distance to the next band is the least at one k-point, among the states within 0.1 eV of the edge.", "The masses are averaged over magnetic domains.", "Spin–orbit coupling on its heavy atoms can change the masses markedly.", "The moments are held in their order, which a real crystal may have lost at 300 K. Another order, even of nearly the same energy, can halve or double a heavy mass.", "These masses can depend strongly on the U, and with the same U two codes differed by a quarter in one of our tests. Real carriers in such a crystal may hop as small polarons, which are left out.", "The remaining notes are on the crystal's structure and ground state.", "In our tests on oxides, the gap in r²SCAN with a U missed measured ones by 0.5 eV on average, and was about as often too wide as too narrow.", "With spin–orbit coupling a gap in r²SCAN+U is usually too narrow, so it needn't be nearer the real one than the gap without.", "r²SCAN+U can choose the wrong magnetic order, or give one to a crystal that really has none."], "caution": "Some of these results are doubtful; see the notes after them.", "values": {"electron_mass_mₑ": 6.3, "electron_masses_by_direction_mₑ": {"at 14° from [101]": 4.2, "along b": 8.2, "at 18° from [10−1]": 8.7}, "electron_density_of_states_mass_mₑ": 7.6, "effective_density_of_conduction_states_at_300_K_per_cm3": 5.3e+20, "distance_to_the_next_conduction_band_of_its_spin_eV": 0.01, "hole_mass_mₑ": 2.7, "hole_masses_by_direction_mₑ": {"at 9° from [101]": 1.7, "at 14° from [10−1]": 3.4, "along b": 4.5}, "hole_density_of_states_mass_mₑ": 2.8, "effective_density_of_valence_states_at_300_K_per_cm3": 1.1e+20, "distance_to_the_next_valence_band_of_its_spin_eV": 0.18}, "structure": {"cell": {"a": 8.612, "b": 5.435, "c": 7.961, "beta": 99.88}, "sites": [["Au", "2a", 0, 0, 0], ["Cr", "2c", 0, 0, 0.5], ["Cr", "4i", 0.3262, 0, 0.3013], ["O", "4i", 0.2108, 0, 0.4432], ["O", "4i", 0.2243, 0, 0.1069], ["O", "8j", 0.0609, 0.2509, 0.6744]], "relaxed_in": "r²SCAN+U (U = 1 eV on Cr)", "starting_structure": "a calculated one from the Materials Project"}, "ground_state": {"method": "r²SCAN+U", "program": "dft", "energy_above_hull_meV_per_atom": 60, "magnetic_order": "antiferromagnetic"}, "notes_on_the_results": {"notes": ["The magnetic cell is twice as large as the crystal's primitive cell. That folds the bands, so the next band can be the same one, brought from another wavevector."], "on_the_method": {"known_error": "We have no test on magnets or on bands as narrow as its electrons', whose masses depend strongly on the functional and the U, and whose real carriers often hop as small polarons."}}, "run_times": {"this_property": ["r²SCAN+U single point with band energies, 5 runs (24 atoms, 120 k-points, spin-polarised): from 37 s (bands at 82 k-points) to 81 s (bands at 320 k-points) on 16 vCPUs (AMD EPYC), summing to 5.5 min.", "BoltzTraP2, band interpolation and Boltzmann transport (24 atoms, 20 bands, 515 irreducible k-points): 11 s on 4 vCPUs (Intel Xeon).", "Together these used 88 vCPU-minutes."]}}